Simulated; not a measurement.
{"formula": "Zr12In3Ga", "space_group": "P4/mmm", "property": "Bader charges", "method": {"name": "r²SCAN, with Bader's analysis of the density", "program": "our DFT code", "known_error": "In our tests on over 100 crystals, our DFT code's and VASP's mean charges of an element differed by 0.01 e in the median, and by about 0.3 e at most, in perchlorates, where our DFT code's match a calculation with all the electrons."}, "notes": ["Sites are numbered by element in the order of the structure's list, and are given only where an element's atoms differ by 0.05 e or more.", "A Bader charge is not an oxidation state: in a salt it's usually smaller, and in an alloy it also counts how the atoms share the space.", "Our own script averages the atoms' charges, and gives any maximum of the density on a bond between two like atoms of a non-metal or metalloid to those atoms.", "Electrons between the atoms, as in an electride, count as an atom's unless the density has a maximum there."], "values": {"mean_charges_e": {"Zr": 0.5, "In": -1.49, "Ga": -1.55}, "charges_of_unlike_sites_e": {"Zr1": 0.5, "Zr2": 0.41, "Zr3": 0.53, "Zr4": 0.49, "Zr5": 0.52}, "mean_basin_volumes_Å3": {"Zr": 19.9, "In": 28.4, "Ga": 25.1}}, "structure": {"cell": {"a": 4.44, "c": 17.712}, "sites": [["Zr", "1a", 0, 0, 0], ["Zr", "1b", 0, 0, 0.5], ["Zr", "2g", 0, 0, 0.2538], ["Zr", "4i", 0, 0.5, 0.1267], ["Zr", "4i", 0, 0.5, 0.3808], ["In", "1c", 0.5, 0.5, 0], ["In", "2h", 0.5, 0.5, 0.2534], ["Ga", "1d", 0.5, 0.5, 0.5]], "relaxed_in": "r²SCAN", "starting_structure": "a calculated one from the Alexandria database"}, "ground_state": {"method": "r²SCAN", "program": "our DFT code", "energy_above_hull_meV_per_atom": 14, "magnetic_order": "none"}, "run_times": {"this_property": ["Our DFT code, r²SCAN single point with Bader charges (16 atoms, 676 k-points): 19 s on 16 vCPUs (AMD EPYC)."]}}